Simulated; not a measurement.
{"formula": "C22H24Cl2N2O4", "space_group": "P-1", "property": "spin–orbit splittings at the band edges", "method": {"name": "r²SCAN with spin–orbit coupling", "program": "dft", "known_error": "In our tests on 11 semiconductors with no atom heavier than tellurium, r²SCAN's split-off energies were typically 5% under the measured ones (in Carrier and Wei, arXiv:cond-mat/0403409), while its gaps are usually too narrow, and its spin splittings have had only one test against measurement (Sakano et al., arXiv:1205.3005)."}, "notes": ["The bands, and so the gap, were made self-consistent with spin–orbit coupling, with no atom moved.", "The crystal has an inversion, which with time reversal keeps every level twofold, so no band's spins are split.", "Coordinates of k are in the reciprocal axes of the conventional cell."], "caution": "The crystal's structure or ground state is in some doubt; see the notes after the results.", "structure": {"cell": {"a": 8.481, "b": 8.586, "c": 9.429, "alpha": 119.41, "beta": 116.13, "gamma": 88.46}, "sites": [["C", "2i", 0.0018, 0.0821, 0.1748], ["C", "2i", 0.1104, 0.6459, 0.2733], ["C", "2i", 0.1173, 0.0919, 0.9739], ["C", "2i", 0.1261, 0.1744, 0.1649], ["C", "2i", 0.2752, 0.684, 0.2647], ["C", "2i", 0.3231, 0.833, 0.2601], ["C", "2i", 0.3655, 0.5639, 0.7584], ["C", "2i", 0.4232, 0.2767, 0.7688], ["C", "2i", 0.4743, 0.8543, 0.2415], ["C", "2i", 0.47, 0.4222, 0.7578], ["C", "2i", 0.4789, -0.0117, 0.771], ["H", "2i", 0.0409, 0.7565, 0.2851], ["H", "2i", 0.0176, 0.5162, 0.1466], ["H", "2i", 0.1447, 0.6295, 0.3903], ["H", "2i", 0.2406, 0.9323, 0.2696], ["H", "2i", 0.2889, 0.5337, 0.6157], ["H", "2i", 0.27, 0.5615, 0.806], ["H", "2i", 0.3397, 0.4493, 0.258], ["H", "2i", 0.3063, 0.2644, 0.785], ["H", "2i", 0.3404, 0.9665, 0.7445], ["H", "2i", 0.431, 0.9823, 0.0881], ["H", "2i", 0.4577, 0.7001, 0.848], ["H", "2i", 0.5013, 0.8625, 0.6761], ["O", "2i", 0.2155, 0.1851, 0.963], ["O", "2i", 0.2467, 0.3182, 0.2997], ["N", "2i", 0.3815, 0.5635, 0.2579], ["Cl", "2i", 0.0119, 0.1715, 0.3898]], "relaxed_in": "r²SCAN+rVV10", "starting_structure": "a measured one from the Crystallography Open Database"}, "values": {"r²SCAN_gap_without_the_coupling_eV": 1.84, "r²SCAN_gap_with_the_coupling_eV": 1.84, "valence_top_at": "zone-boundary point k = (0, 0, 0.5)", "conduction_bottom_at": "zone-boundary point k = (0, 0, 0.5)", "valence_spin_splitting_meV": 0, "valence_spin_splitting_coefficient_α_eV_Å": 0, "conduction_spin_splitting_meV": 0, "conduction_spin_splitting_coefficient_α_eV_Å": 0}, "ground_state": {"method": "r²SCAN+rVV10", "program": "dft", "energy_above_hull_meV_per_atom": 215, "magnetic_order": "none"}, "notes_on_the_results": {"notes": ["Without the coupling, neither edge is a threefold level that lies clear of the other bands, so no split-off energy is given.", "The remaining notes are on the crystal's structure and ground state.", "The crystal's relaxation moved far from the starting structure.", "Its volume ends 9% smaller than in the measured structure from which it began. The calculation leaves out thermal and zero-point expansion.", "In our tests on crystals of molecules, so narrow a gap in r²SCAN+rVV10 was typically 25 to 40% narrower than HSE06's, which may itself be too narrow."]}, "run_times": {"this_property": ["r²SCAN single point, 2 runs (54 atoms): 9 s (3×3×3 k-mesh) and 22 s (100 k-points) on 16 vCPUs (AMD EPYC).", "r²SCAN single point with band energies, 2 runs (54 atoms, 3×3×3 k-mesh): 14 s (bands at 46 k-points) and 21 s (bands at 106 k-points) on 16 vCPUs (AMD EPYC).", "r²SCAN+SOC single point with band energies (54 atoms, 3×3×3 k-mesh, with a search for the band edges over many further k-points): 50 s on 16 vCPUs (AMD EPYC).", "Together these used 31 vCPU-minutes."]}}